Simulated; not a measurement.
{"formula": "TbCrO4", "space_group": "I4_122", "property": "Bader charges", "method": {"name": "r²SCAN+U (U = 1 eV on Cr), with Bader's analysis of the density", "program": "our DFT code", "known_error": "In our tests on ten compounds of lanthanides with 4f in the core, our DFT code's charge on the lanthanide was 0.03 to 0.08 e higher than VASP's, and no other element's differed by more."}, "notes": ["A Bader charge is not an oxidation state: in a salt it's usually smaller, and in an alloy it also counts how the atoms share the space.", "Our own script averages the atoms' charges, and gives any maximum of the density on a bond between two like atoms of a non-metal or metalloid to those atoms.", "The remaining notes are on the crystal's structure and ground state.", "Tb is calculated as trivalent, with its 4f electrons held in the core, so their moment and levels are left out. Its PAW file is pslibrary's, regenerated with an added f projector that was set by agreement with VASP.", "Tb's filled 4f level can really lie above the anions' bands, and narrow the gap greatly.", "r²SCAN+U can choose the wrong magnetic order, or give one to a crystal that really has none.", "With a U, an order of the d orbitals can distort a crystal far more than it really does."], "values": {"mean_charges_e": {"Tb": 2.27, "Cr": 2.11, "O": -1.1}, "mean_basin_volumes_Å3": {"Tb": 13.3, "Cr": 7.6, "O": 14.7}}, "structure": {"cell": {"a": 7.14, "c": 6.255}, "sites": [["Tb", "4a", 0, 0, 0], ["Cr", "4b", 0, 0, 0.5], ["O", "16g", 0.005, 0.6822, 0.9235]], "relaxed_in": "r²SCAN+U (U = 1 eV on Cr)", "starting_structure": "a measured one from the Crystallography Open Database"}, "ground_state": {"method": "r²SCAN+U", "program": "our DFT code", "energy_above_hull_meV_per_atom": 0, "magnetic_order_without_4f_moments": "ferromagnetic"}, "notes_on_the_results": {"notes": ["The remaining notes are on the crystal's structure and ground state.", "The crystal's structure is within 0.1 Å of space group I4_1/amd.", "The crystal's relaxation began in space group I4_1/amd with 12 atoms in the primitive cell, and didn't keep that symmetry.", "In our tests on oxides of tetravalent or pentavalent Cr, so narrow a gap in r²SCAN with a U was typically a quarter of HSE06's. So it may be several times too narrow, though the only one that we could set against measurement was too wide."]}, "run_times": {"this_property": ["Our DFT code, r²SCAN+U single point with Bader charges (12 atoms, 256 k-points, spin-polarised): 62 s on 4 vCPUs (AMD EPYC)."]}}